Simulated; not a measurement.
{"formula": "Y2CBr2", "space_group": "R-3m", "property": "lattice thermal conductivity", "of": {"temperature_K": 600}, "method": {"name": "the phonons' Boltzmann equation with three-phonon, four-phonon and isotope scattering, and wave-like tunnelling between branches, on forces from r²SCAN+rVV10", "program": "The DFT code, phono3py 4.13 and FourPhonon 1.3, with our own scripts for the force constants", "known_error": "In our test of r²SCAN+rVV10 near 300 K on 14 crystals of layers or chains, and none of molecules, it was typically a factor of 1.4 from the measured value, and mostly too high."}, "notes": ["The crystal is taken as perfectly ordered, and any mixing of its elements on one kind of site, as in a solid solution, would usually lower the conductivity, and greatly if their masses differ widely.", "The conductivity is a mean over directions, for the perfect lattice as it is at 0 K, whether or not that survives to this temperature.", "The force constants were fitted to the forces in 114 randomly displaced supercells, with Born charges found by perturbation theory with r²SCAN.", "Across weak bonds the value is the least sure: in three layered crystals, other random supercells moved it by 11 to 24%, and the ratio of the best direction to the worst by up to 37%.", "The strongest bonds set the cubic forces' share, which says little of a loosely held atom.", "The carriers' medians are weighted by the heat that each mode carries, and that of the free path needn't be the product of the other two. These medians follow whichever modes still carry the heat, so more scattering can raise them.", "The carriers' speed along a direction is only its part that way, and the figures that name no direction are of the mean.", "Branches are counted from the lowest at each wavevector.", "The phonons' mesh has 2,601 wavevectors, and a listed mode's share of the heat is that of all its equivalent wavevectors together. The modes nearest Γ also stand for the longer waves that the mesh misses, so their shares, and those of the lowest frequencies, depend on the mesh.", "Tunnelling between branches is in the conductivity, and is left out of the shares of the heat and of the medians.", "The grains' walls are taken to scatter every phonon. The values by axis within one grain have the bulk crystal's tunnelling.", "Wavevectors q are in the reciprocal axes of the conventional cell.", "The remaining notes are on the crystal's structure and ground state.", "The gap in r²SCAN+rVV10 is typically 20 to 30% too narrow, by our tests."], "caution": "Some of these results are doubtful; see the notes after them.", "values": {"conductivity_W_per_m_K": 3.3, "conductivity_by_axis_W_per_m_K": {"a": 4.6, "b": 4.6, "c": 0.66}, "isotopically_pure_conductivity_W_per_m_K": 3.3, "conductivity_in_100_nm_grains_W_per_m_K": 2.6, "conductivity_by_axis_within_one_100_nm_grain_W_per_m_K": {"a": 3.6, "b": 3.6, "c": 0.46}, "frequency_below_which_heat_is_carried_in_100_nm_grains_cm-1": {"50%": 74, "90%": 179}, "percent_of_heat_by_the_lowest_three_branches_in_100_nm_grains": 69, "lattice_thermal_diffusivity_mm2_per_s": 1.9, "isochoric_heat_capacity_MJ_per_m3_K": 1.71, "heat_carriers": {"median_free_path_nm": 17, "median_speed_km_per_s": 2.6, "median_lifetime_ps": 5.4, "percent_of_heat_capacity_that_carries_half_the_heat": 2.2}, "heat_carriers_along_the_best_direction": {"median_speed_km_per_s": 2.2, "median_lifetime_ps": 5.2, "percent_of_heat_capacity_that_carries_half_the_heat": 1.6}, "heat_carriers_along_the_worst_direction": {"median_speed_km_per_s": 1.6, "median_lifetime_ps": 26, "percent_of_heat_capacity_that_carries_half_the_heat": 0.08}, "frequency_below_which_heat_is_carried_cm-1": {"50%": 61, "90%": 164}, "percent_of_heat_by_frequency_cm-1": {"0 to 25": 12, "25 to 50": 28, "50 to 75": 19, "75 to 100": 16, "100 to 125": 9, "125 to 150": 3, "150 to 175": 4, "175 to 200": 2, "200 to 225": 1, "225 to 250": 1, "over 250": 5}, "percent_of_heat_by_branch": {"1": 27, "2": 20, "3": 29, "4": 5, "5": 3, "6": 2, "7 to 15": 15}, "modes_that_carry_the_most_heat": [{"branch": 3, "at": "q = (1/17, 0, 0)", "equivalent_wavevectors": 6, "frequency_cm-1": 32, "speed_km_per_s": 5.1, "lifetime_ps": 21, "percent_of_heat": 3.0}, {"branch": 3, "at": "q = (1/17, 0, 1/3)", "equivalent_wavevectors": 6, "frequency_cm-1": 32, "speed_km_per_s": 5.0, "lifetime_ps": 23, "percent_of_heat": 2.5}, {"branch": 3, "at": "q = (0, 1/17, 1/3)", "equivalent_wavevectors": 6, "frequency_cm-1": 33, "speed_km_per_s": 5.0, "lifetime_ps": 18, "percent_of_heat": 1.9}, {"branch": 3, "at": "q = (1/17, 0, 2/3)", "equivalent_wavevectors": 6, "frequency_cm-1": 33, "speed_km_per_s": 4.7, "lifetime_ps": 22, "percent_of_heat": 1.6}, {"branch": 2, "at": "q = (1/17, 0, 0)", "equivalent_wavevectors": 6, "frequency_cm-1": 19, "speed_km_per_s": 3.1, "lifetime_ps": 27, "percent_of_heat": 1.4}, {"branch": 2, "at": "q = (0, 1/17, 1/3)", "equivalent_wavevectors": 6, "frequency_cm-1": 19, "speed_km_per_s": 3.0, "lifetime_ps": 34, "percent_of_heat": 1.3}, {"branch": 3, "at": "q = (1/17, 1/17, 1/3)", "equivalent_wavevectors": 12, "frequency_cm-1": 53, "speed_km_per_s": 4.6, "lifetime_ps": 8.7, "percent_of_heat": 1.2}, {"branch": 3, "at": "q = (0, 1/17, 2/3)", "equivalent_wavevectors": 6, "frequency_cm-1": 34, "speed_km_per_s": 4.7, "lifetime_ps": 16, "percent_of_heat": 1.2}], "heat_capacity_weighted_anharmonic_linewidth_percent_of_frequency": 4.0, "cubic_forces_at_classical_thermal_displacements_percent_of_harmonic": 24, "four_phonon_percent_of_heat_carrying_phonons_scattering": 10, "tunnelling_percent_of_conductivity": 5}, "structure": {"cell": {"a": 3.75, "c": 29.093}, "sites": [["Y", "6c", 0, 0, 0.3791], ["C", "3a", 0, 0, 0], ["Br", "6c", 0, 0, 0.2216]], "relaxed_in": "r²SCAN+rVV10", "starting_structure": "a calculated one from the Materials Cloud three-dimensional crystals database, as copied in the data set Massive Atomic Diversity"}, "ground_state": {"method": "r²SCAN+rVV10", "program": "dft", "energy_above_hull_meV_per_atom": 0, "magnetic_order": "none"}, "notes_on_the_results": {"notes": ["The conductivity would be 13% higher without four-phonon scattering, and 3% lower in the relaxation-time approximation.", "Our own correction for the longest sound waves, which phono3py's mesh samples poorly, gives 6% of the conductivity.", "Tunnelling isn't calculated again for the mean values without four-phonon scattering, with one isotope of each element and in grains, but is held at 0.15 W/(m K).", "By the fitted force constants, the lowest optical mode at Γ is 80 cm⁻¹, moving the atoms mostly perpendicular to c, with 85% of its kinetic energy on Br and 15% on Y; and the lowest mode of the waves that double the cell, at q = (0, 0, 3/2), is 16 cm⁻¹, moving the atoms mostly perpendicular to c, with 53% of its kinetic energy on Y and 43% on Br. Under 40 cm⁻¹ the fit can be off by tens of cm⁻¹, and can hide a weak instability.", "At 600 K its phonons are strongly damped. Heat then also shifts their frequencies, which is left out, and can change the value by a third or more.", "A separate calculation of its harmonic spectrum, by frozen waves, found no imaginary mode at its own wavevectors."]}, "run_times": {"this_property": ["Drawing of randomly displaced supercells: 1 s on 4 vCPUs (AMD EPYC).", "r²SCAN+rVV10 single point, 54 runs: from 8 s (30 atoms, 10 k-points) to 24 s (30 atoms, 36 k-points) on 16 vCPUs, summing to 9.8 min.", "r²SCAN+rVV10 single point, 64 runs: from 11 s (20 atoms, 15 k-points) to 24 s (25 atoms, 12 k-points) on 4 vCPUs (AMD EPYC), summing to 19 min.", "r²SCAN DFPT permittivity and Born charges with their ground state (5 atoms, 242 k-points, further k-points of its own for the field's response): 29 s on 16 vCPUs (AMD EPYC).", "phono3py and FourPhonon, phonon Boltzmann transport with three-phonon scattering and randomly sampled four-phonon processes, after a fit of force constants to given forces (5 atoms, 2,601 three-phonon q-points): 3.6 min on 16 vCPUs (Intel Xeon).", "Together these used 5.0 vCPU-hours."]}}